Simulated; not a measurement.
{"fragment": "Ti(cyclo[CCHCHCHCH])Cl3", "formula": "TiC5H4Cl3", "face": "Al₃Ti(110)", "about": "Part of a network of reactions for the thermal atomic layer deposition of Al3Ti on itself. The slab was cut from the crystal at rev-vdW-DF2's lattice (a = 3.833, c = 8.610 Å), and is 8.1 Å thick, with its lowest 57% of atoms held and Al outermost. In rev-vdW-DF2 it had the lowest surface energy of 23 endings of 9 low-index faces that aren't polar, each in its smallest cell, at chemical potentials midway between those of the film's equilibria with its two neighbouring solids. In rev-vdW-DF2's tests of this slab with Cl, CO and an adatom, a finer k-mesh than the energies' moved an energy of adsorption by up to 0.03 eV (1.9%), a wider cell (where the site was the same) by 0.007 eV (0.5%), and more held layers by 0.07 eV (4.5%), where the percentages are of those energies' mean size.", "method": "Plane-wave PAW DFT. rev-vdW-DF2 made the structures and vibrations, from starts that learned potentials proposed, and r²SCAN+rVV10, optB88-vdW and RPBE are single points on those structures. optB88-vdW is close kin to rev-vdW-DF2, so their agreement shows little, and RPBE has no dispersion, so it binds large fragments too weakly. A star marks what is adsorbed. Each fragment is alone in its cell on a clean face, where a film that grows is crowded and rough. Energies are electronic, with no zero-point energy unless they say so. The slab is Al66Ti18, with its lowest 48 atoms held, in a cell of 1.40 nm² by 25 Å, with a dipole correction. Its k-mesh is 2×2 shifted for structures and 3×3 shifted for energies, which are extrapolated from a Gaussian smearing of 0.2 eV. Each energy had a search for lower electronic states. rev-vdW-DF2's also tested for a magnet, and the other methods have spin only where it found one. Free molecules and solids were relaxed in rev-vdW-DF2 too, in cells and meshes of their own, and each method has one cutoff for them and the slab. Atoms count as bonded within 1.22 times the sum of their covalent radii plus 0.1 Å, and hollows of different stacking aren't told apart. Wavenumbers are with the slab held still, so by the reduced mass the stretch of a bond to one of its atoms is too low, by up to about half where that atom is much the lighter.", "search": "The learned potential PET-MAD relaxed 112 starts, which were made by docking it at random sites. It then tried 96 changes to the lowest. Another learned potential relaxed 144 more starts. DFT relaxed 3 of the proposed structures.", "known_errors": ["Against 9 binding energies of H, O and small molecules on Ru, Rh and Ir, derived from measurements, the mean absolute error was 0.33 eV (29% of the mean size) in rev-vdW-DF2, 0.49 (43%) in r²SCAN+rVV10, 0.33 (29%) in optB88-vdW and 0.29 (25%) in RPBE. In rev-vdW-DF2, all of them were too strong. RPBE's error is mostly that of NH₃ and two alkanes, which it binds too weakly or not at all. In rev-vdW-DF2, 7 differences between them of over 0.2 eV (0.61 on average) were 25% off, and 100% had the right sign. So rev-vdW-DF2 missed our pass mark (0.2 eV and 25%, with differences under 50% off and 85% right in sign). Trends between faces are barely tested. No measured case had a halogen, a precursor or a large ligand, or was on Mo or a compound.", "In all 26 whole reactions that were checked against tabulated enthalpies (of metal halides, carbonyls and RuO₄), all four methods put the way from the gaseous precursor to the film too far uphill, by a mean 1.6 to 1.9 eV a molecule (47% to 57% of the mean size). Their spread doesn't show this error, and how it's shared among the steps is unknown.", "A random 75 early fragments were searched again, about three times as hard and from another seed. In rev-vdW-DF2 that found a state over 0.1 eV lower (3% of a mean formation energy) in 6 of them, by at most 0.8 eV. The larger ones among them had had about 50 to 65 starts on PET-MAD, where later ones have 112."], "first_starts_that_became_something_else_on_PET-MAD": {"Ti(cyclo[CCHCHCHCH])Cl2* + Cl*": 25, "Ti(cyclo[CCCHCHCH])Cl3* + H*": 1, "Ti(cyclo[CClCHCHCHCH])Cl2*": 1}, "formation_energy_eV": {"reaction": "Ti(solid) + 5 CH4(g) + 3 HCl(g) → Ti(cyclo[CCHCHCHCH])Cl3* + 9.5 H2(g)", "rev-vdW-DF2": -0.11, "r²SCAN+rVV10": 0.33, "optB88-vdW": -0.42, "RPBE": 2.3, "range": "2.72 eV, 344% of their mean size (0.75 eV without RPBE)", "signs": "differ"}, "in_rev-vdW-DF2": {"bonded": "Ti to 4 Al and 1 Ti; C to 1 Al (×2); Cl to 1 Al (×3)", "bonds_to_the_slab_Å": {"Ti1–Al(s)": [2.8, 3.0, 3.0, 3.11], "Ti1–Ti(s)": [2.83], "C2–Al(s)": [2.1], "C3–Al(s)": [2.25], "Cl11–Al(s)": [2.33], "Cl12–Al(s)": [2.36], "Cl13–Al(s)": [2.37]}, "own_bonds_Å": {"Ti1–C2": 2.19, "C2–C3": 1.48, "C3–C5": 1.43, "C5–C7": 1.41, "C2–C9": 1.44, "C7–C9": 1.4, "Ti1–Cl11": 2.53, "Ti1–Cl12": 2.42, "Ti1–Cl13": 2.42}, "bader_charge_e": -2.24, "bader_charges_e": {"Ti1": 1.32, "C2": -0.8, "C3": -0.39, "C5": -0.12, "C7": -0.04, "C9": -0.09, "Cl11": -0.78, "Cl12": -0.75, "Cl13": -0.75}, "work_function_eV": {"clean": 4.3, "with_it": 4.55}, "d_band_centre_of_the_bonded_atoms_when_clean_eV": 1.23, "largest_move_of_a_slab_atom_Å": 0.15, "poses_and_their_eV_above_it_on_the_structures_mesh": [["Ti to 4 Al and 1 Ti; C to 1 Al (×2); Cl to 1 Al (×3)", 0.0], ["Ti to 3 Al and 1 Ti; C to 2 Al; Cl to 1 Al (×3)", 0.38], ["Ti to 5 Al; C to 1 Al (×3); Cl to 1 Al (×3)", 0.62]], "structure_Å": "Ti1 0.00 0.00 1.57; C2 1.53 1.50 2.02; C3 2.98 1.25 2.08; H4 3.43 0.25 2.00; C5 3.61 2.35 2.73; H6 4.66 2.40 3.01; C7 2.63 3.32 3.00; H8 2.80 4.30 3.45; C9 1.39 2.82 2.58; H10 0.45 3.36 2.65; Cl11 -1.69 -1.70 2.38; Cl12 -1.63 1.60 2.38; Cl13 1.53 -1.73 2.32; Ti(s) -0.20 -0.13 -1.24; Al(s) -1.59 -2.25 0.12; Al(s) 1.14 2.04 0.03; Al(s) 1.19 -2.29 0.04; Al(s) -1.63 2.01 0.05; Al(s) 3.85 2.02 0.15"}, "run_times": ["a search for a fragment's poses with the learned potential PET-MAD (97 atoms): 989 s on 16 vCPUs (Intel Xeon).", "relaxations with a learned potential, and not DFT (97 atoms): 17 s on one shared H100.", "rev-vdW-DF2 relaxation of a slab, 4 runs (84 to 97 atoms): 22 to 429 s each on 16 vCPUs (AMD EPYC, Intel Xeon).", "rev-vdW-DF2 single point on a slab, with a search for lower electronic states, 3 runs (84 to 97 atoms): 16 to 345 s each on 16 vCPUs (AMD EPYC, Intel Xeon).", "r²SCAN+rVV10 single point on a slab, with a search for lower electronic states, 2 runs (84 to 97 atoms): 87 to 112 s each on 16 vCPUs (AMD EPYC).", "optB88-vdW single point on a slab, with a search for lower electronic states, 2 runs (84 to 97 atoms): 23 to 64 s each on 16 vCPUs (AMD EPYC, Intel Xeon).", "RPBE single point on a slab, with a search for lower electronic states, 2 runs (84 to 97 atoms): 21 to 131 s each on 16 vCPUs (AMD EPYC).", "rev-vdW-DF2 force constants of an adsorbate by finite differences in the DFT code, 3 runs (97 atoms): 296 to 874 s each on 16 vCPUs (AMD EPYC, Intel Xeon)."]}